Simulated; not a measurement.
{"fragment": "CHCHCHCHCCH", "formula": "C6H5", "face": "HfN(100)", "about": "Part of a network of reactions for the thermal atomic layer deposition of HfN on itself. The slab was cut from the crystal at rev-vdW-DF2's lattice (a = 4.529 Å), and is 6.9 Å thick, with its lowest 50% of atoms held and Hf and N outermost. In rev-vdW-DF2 it had the lowest surface energy of 6 endings with the film's own formula, of 6 low-index faces that aren't polar, each in its smallest cell. In rev-vdW-DF2's tests of this slab with Cl, CO and an adatom, a finer k-mesh than the energies' moved an energy of adsorption by up to 0.02 eV (1.1%), a wider cell (where the site was the same) by 0.01 eV (0.6%), and more held layers by 0.07 eV (3.0%), where the percentages are of those energies' mean size. Its low work function can bring the program's warning of density in the vacuum, but 7.5 Å more vacuum moved the energies of NH₃, NH₂ and Br by at most 0.001 eV (0.1% of their binding). Vibrations are taken on a rigid slab, so by the reduced mass the stretch of a bond to one of its N, other than H's, can be a quarter or more too low.", "method": "Plane-wave PAW DFT. rev-vdW-DF2 made the structures and vibrations, from starts that learned potentials proposed, and r²SCAN+rVV10, optB88-vdW and RPBE are single points on those structures. optB88-vdW is close kin to rev-vdW-DF2, so their agreement shows little, and RPBE has no dispersion, so it binds large fragments too weakly. A star marks what is adsorbed. Each fragment is alone in its cell on a clean face, where a film that grows is crowded and rough. Energies are electronic, with no zero-point energy unless they say so. The slab is Hf40N40, with its lowest 40 atoms held, in a cell of 1.03 nm² by 25 Å, with a dipole correction. Its k-mesh is 2×2 shifted for structures and 3×3 for energies, which are extrapolated from a Gaussian smearing of 0.2 eV. Each energy had a search for lower electronic states. rev-vdW-DF2's also tested for a magnet, and the other methods have spin only where it found one. Free molecules and solids were relaxed in rev-vdW-DF2 too, in cells and meshes of their own, and each method has one cutoff for them and the slab. Atoms count as bonded within 1.22 times the sum of their covalent radii plus 0.1 Å, and hollows of different stacking aren't told apart. Wavenumbers are with the slab held still, so by the reduced mass the stretch of a bond to one of its atoms is too low, by up to about half where that atom is much the lighter.", "search": "The learned potential PET-MAD relaxed 112 starts, which were made by docking it at random sites. It then tried 96 changes to the lowest. Another learned potential relaxed 144 more starts. DFT relaxed 5 of the proposed structures.", "known_errors": ["Against 9 binding energies of H, O and small molecules on Ru, Rh and Ir, derived from measurements, the mean absolute error was 0.33 eV (29% of the mean size) in rev-vdW-DF2, 0.49 (43%) in r²SCAN+rVV10, 0.33 (29%) in optB88-vdW and 0.29 (25%) in RPBE. In rev-vdW-DF2, all of them were too strong. RPBE's error is mostly that of NH₃ and two alkanes, which it binds too weakly or not at all. In rev-vdW-DF2, 7 differences between them of over 0.2 eV (0.61 on average) were 25% off, and 100% had the right sign. So rev-vdW-DF2 missed our pass mark (0.2 eV and 25%, with differences under 50% off and 85% right in sign). Trends between faces are barely tested. No measured case had a halogen, a precursor or a large ligand, or was on Mo or a compound.", "A random 75 early fragments were searched again, about three times as hard and from another seed. In rev-vdW-DF2 that found a state over 0.1 eV lower (3% of a mean formation energy) in 6 of them, by at most 0.8 eV. The larger ones among them had had about 50 to 65 starts on PET-MAD, where later ones have 112."], "first_starts_that_became_something_else_on_PET-MAD": {"cyclo[C(CH)CHCHCHCH]*": 3, "cyclo[CCHCHCHCHCH]*": 3, "cyclo[CH(CHCCH)CHCH]*": 2, "cyclo[CCHCH(CH)CHCH]*": 1, "others": 3}, "formation_energy_eV": {"reaction": "6 CH4(g) → CHCHCHCHCCH* + 9.5 H2(g)", "rev-vdW-DF2": 6.61, "r²SCAN+rVV10": 6.92, "optB88-vdW": 6.23, "RPBE": 8.35, "range": "2.12 eV, 30% of their mean size (0.69 eV without RPBE)", "signs": "agree"}, "in_rev-vdW-DF2": {"bonded": "C to 1 Hf (×5); C to 2 Hf", "bonds_to_the_slab_Å": {"C1–Hf(s)": [2.34], "C3–Hf(s)": [2.84], "C4–Hf(s)": [2.53], "C6–Hf(s)": [2.52], "C8–Hf(s)": [2.83], "C10–Hf(s)": [2.35, 2.53]}, "own_bonds_Å": {"C1–C3": 1.3, "C3–C4": 1.35, "C4–C6": 1.5, "C6–C8": 1.46, "C8–C10": 1.41}, "bader_charge_e": -1.82, "bader_charges_e": {"C1": -0.29, "C3": -0.41, "C4": -0.14, "C6": -0.27, "C8": -0.12, "C10": -0.62}, "work_function_eV": {"clean": 2.87, "with_it": 3.47}, "d_band_centre_of_the_bonded_atoms_when_clean_eV": 1.44, "largest_move_of_a_slab_atom_Å": 0.28, "wavenumbers_cm-1": "113 132 174 223 259 292 307 344 376 460 494 518 614 642 699 739 793 907 932 945 1015 1087 1153 1236 1260 1319 1390 1825 2870 2914 2928 2962 3007", "poses_and_their_eV_above_it_on_the_structures_mesh": [["C to 1 Hf (×5); C to 2 Hf", 0.0], ["C to 1 Hf (×4); C to 2 Hf", 0.1], ["C to 1 Hf (×5); C to 2 Hf", 0.29], ["C to 1 Hf (×4)", 0.31], ["C to 1 Hf (×4); C to 2 Hf (×2)", 0.32]], "structure_Å": "C1 0.00 0.00 2.33; H2 -0.60 -0.19 3.23; C3 1.13 0.63 2.41; C4 2.27 1.36 2.34; H5 3.23 0.87 2.60; C6 2.33 2.87 2.30; H7 1.58 3.34 2.95; C8 3.64 3.49 2.41; H9 3.62 4.41 3.02; C10 4.89 3.05 1.94; H11 5.71 3.64 2.40; Hf(s) -0.46 -0.39 0.07; Hf(s) 2.53 0.63 -0.07; Hf(s) 1.58 3.65 0.02; Hf(s) 4.58 4.63 0.00; Hf(s) 5.52 1.72 0.11"}, "run_times": ["a search for a fragment's poses with the learned potential PET-MAD (91 atoms): 966 s on 16 vCPUs (Intel Xeon).", "relaxations with a learned potential, and not DFT (91 atoms): 24 s on one shared H100.", "rev-vdW-DF2 relaxation of a slab, 6 runs (80 to 91 atoms): 41 to 332 s each on 16 vCPUs (AMD EPYC, Intel Xeon).", "rev-vdW-DF2 single point on a slab, with a search for lower electronic states, 3 runs (80 to 91 atoms): 50 to 641 s each on 16 vCPUs (AMD EPYC, Intel Xeon).", "r²SCAN+rVV10 single point on a slab, with a search for lower electronic states, 2 runs (80 to 91 atoms): 185 to 269 s each on 16 vCPUs (AMD EPYC).", "optB88-vdW single point on a slab, with a search for lower electronic states, 2 runs (80 to 91 atoms): 68 to 96 s each on 16 vCPUs (AMD EPYC).", "RPBE single point on a slab, with a search for lower electronic states, 2 runs (80 to 91 atoms): 60 to 220 s each on 16 vCPUs (AMD EPYC, Intel Xeon).", "rev-vdW-DF2 force constants of an adsorbate by finite differences in the DFT code, 2 runs (91 atoms): 1,604 to 1,841 s each on 16 vCPUs (Intel Xeon)."]}